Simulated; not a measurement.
{"formula": "NpCu4Al8", "space_group": "I4/mmm", "property": "relaxed structure and formation energy", "method": {"name": "r²SCAN", "program": "dft", "known_error": "On compounds of Pa to Cm in our tests, with or without rVV10, it missed over 50 measured formation enthalpies by 0.07 to 0.08 eV per atom and 147 volumes by 2.2% on average."}, "notes": ["A learned potential took the relaxation's first steps, and DFT finished it. No distortion of lower symmetry was looked for, except any that an order of spins or orbitals brings, so the crystal may be unstable against one.", "The values with spin–orbit coupling rest on a further run, with no atom moved and the spins started along c. All the others leave it out. With Pa to Cm we haven't tested the coupling's effect on the formation energy, which can differ much between functionals.", "The hull is built from a list of measured and predicted phases of these elements, in the same method. Most of those were relaxed by a learned potential and then loosely by DFT, which in a few left the potential's cell as it was.", "In our tests the cohesive energies of 22 transition metals missed by 0.4 eV per atom on average, and a compound carries its elements' errors in proportion.", "In our tests the cohesive energies of Th to Cm missed by up to 1 eV per atom.", "The states at the Fermi level are averaged over about 0.1 eV.", "A label such as Al1 counts that element's sites, in the structure's order.", "The formation energy is relative to α-Np, fcc Cu and fcc Al.", "Our list of phases has no other structure of this formula, so none was compared.", "A partly filled 5f shell has several states in r²SCAN, and a calculation can end in one that is up to 0.1 eV per atom above the lowest, with another gap and another ranking of the magnetic orders. In our tests, r²SCAN's volumes for metals with moments on uranium, plutonium or americium ran from 6% too small to 15% too large.", "The moments on neptunium are the spins alone, without the orbital moment, which opposes the spin and is usually as large or larger. The real moments on neptunium, and their order, may be quite different, and in many such metals they vanish.", "Neptunium has no stable isotope, so this crystal is radioactive.", "DFT can miss strong correlation in the 5f bands of neptunium, so the real states at the Fermi level may be quite different.", "r²SCAN can give a metal moments that are too large, or that the real one lacks, and can choose the wrong order."], "values": {"formation_energy_eV_per_atom": -0.327, "energy_above_hull_meV_per_atom": 0, "cohesive_energy_eV_per_atom": 4.07, "band_gap_eV": 0.0, "states_at_fermi_level_per_eV_per_atom": 0.23, "unenhanced_sommerfeld_coefficient_mJ_per_K2_per_mol_of_atoms": 0.54, "density_g_per_cm3": 6.01, "volume_Å3_per_atom": 15.04, "magnetic_order": "antiferromagnetic", "kind_of_order_is_decided_in_this_method": true, "net_moment_μB_per_formula_unit": 0.0, "formation_energy_with_spin_orbit_eV_per_atom": -0.318, "band_gap_with_spin_orbit_eV": 0.0, "states_at_fermi_level_with_spin_orbit_per_eV_per_atom": 0.23, "dimensions_of_bonding": 3, "is_polar": false, "nearest_neighbours_Å": {"Cu–Cu": 2.54, "Cu–Al": 2.55, "Al–Al": 2.67, "Np–Al": 3.05}, "neighbours": {"Np": "12 Al (4 at 3.05 and 8 at 3.19 Å) and 8 Cu at 3.35 Å", "Cu": "2 Cu at 2.54 Å, 8 Al (4 at 2.55 and 4 at 2.68 Å) and 2 Np at 3.35 Å [icosahedron]", "Al1": "9 Al (5 at 2.67 to 2.80 and 4 at 3.16 Å), 4 Cu at 2.68 Å and 1 Np at 3.05 Å", "Al2": "4 Cu at 2.55 Å, 6 Al (2 at 2.73, 2 at 2.77 and 2 at 2.80 Å) and 2 Np at 3.19 Å [distorted icosahedron]"}, "lowest_mixture_of_other_formulas": [{"formula": "NpCu5Al7", "space_group": "Imm2", "share_of_atoms": 0.5, "formation_energy_eV_per_atom": -0.333, "structure_is_from": "Alexandria"}, {"formula": "CuAl2", "space_group": "Fm-3m", "share_of_atoms": 0.346, "formation_energy_eV_per_atom": -0.211, "structure_is_from": "the Materials Project"}, {"formula": "NpAl3", "space_group": "P6_3/mmc", "share_of_atoms": 0.154, "formation_energy_eV_per_atom": -0.38, "structure_is_from": "the Materials Project"}], "energy_above_that_mixture_meV_per_atom": -29}, "structure": {"cell": {"a": 8.779, "c": 5.072}, "sites": [["Np", "2a", 0, 0, 0], ["Cu", "8f", 0.25, 0.25, 0.25], ["Al", "8i", 0.3477, 0, 0], ["Al", "8j", 0.2803, 0.5, 0]], "relaxed_in": "r²SCAN", "before_relaxation": {"source": "a calculated one from the Materials Project", "space_group": "I4/mmm", "cell": {"a": 8.763, "c": 5.062}, "sites": [["Np", "2a", 0, 0, 0], ["Cu", "8f", 0.25, 0.25, 0.25], ["Al", "8i", 0.3474, 0, 0], ["Al", "8j", 0.2814, 0.5, 0]]}}, "notes_on_the_results": {"notes": ["The relaxed crystal is itself among the listed phases, one from the Materials Project, and the Materials Project or the COD lists a sample in its space group."]}, "run_times": {"relaxation_and_ground_state": ["r²SCAN single point, 2 runs (13 atoms, spin-polarised): 15 s (45 k-points) and 33 s (256 k-points, light settings) on 4 vCPUs (AMD EPYC).", "r²SCAN single point, 7 runs (spin-polarised): from 14 s (26 atoms, 128 k-points, light settings) to 3.0 min (26 atoms, 240 k-points) on 16 vCPUs (AMD EPYC), summing to 7.9 min.", "r²SCAN relaxation, 4 runs (spin-polarised): from 43 s (13 atoms, 180 k-points, 6 steps) to 3.2 min (26 atoms, 120 k-points, 4 steps) on 16 vCPUs (AMD EPYC), summing to 7.8 min.", "r²SCAN single point with band energies (26 atoms, 240 k-points, bands at 191 k-points, spin-polarised): 2.1 min on 16 vCPUs (AMD EPYC).", "r²SCAN single point with density of states (26 atoms, 63 k-points, 504-point k-mesh for the density of states, spin-polarised): 48 s on 16 vCPUs (AMD EPYC).", "r²SCAN+SOC single point with density of states (26 atoms, 63 k-points, 504-point k-mesh for the density of states): 16 min on 16 vCPUs (AMD EPYC).", "Together these used 9.2 vCPU-hours."]}}